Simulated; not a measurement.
{"formula": "CsAuI3", "space_group": "I4/mmm", "property": "electronic permittivity and Born charges", "method": {"name": "HSE06 perturbation theory, with the ions held, on the structure from r²SCAN+rVV10", "program": "dft", "known_error": "In our tests of HSE06 on 19 crystals without moments, the electronic permittivity was typically 2% from the measured one, and at worst 35% too low."}, "notes": ["The structure's stability wasn't tested in HSE06.", "The values leave out spin–orbit coupling."], "caution": "Some of these results are doubtful; see the notes after them.", "values": {"electronic_permittivity": null, "refractive_index": null, "principal_refractive_indices": null, "birefringence": null, "reflectance_below_the_gap": null, "electronic_polarisability_Å3_per_formula_unit": null, "electronic_permittivity_tensor": null, "born_charges_e": null}, "structure": {"cell": {"a": 8.216, "c": 11.992}, "sites": [["Cs", "4d", 0, 0.5, 0.25], ["Au", "2a", 0, 0, 0], ["Au", "2b", 0, 0, 0.5], ["I", "4e", 0, 0, 0.2183], ["I", "8h", 0.2689, 0.2689, 0]], "relaxed_in": "r²SCAN+rVV10", "starting_structure": "a measured one from the Crystallography Open Database"}, "ground_state": {"method": "r²SCAN+rVV10", "program": "dft", "energy_above_hull_meV_per_atom": 0, "magnetic_order": "none"}, "notes_on_the_results": {"notes": ["The field's first k-mesh was too coarse, so HSE06's response is from a finer one.", "The numbers that follow are only as calculated, and are too unsure to count as results. The response to a field didn't converge with the k-points of our usual mesh, nor with those of a finer one.", "Electronic permittivity ε∞, with the ions held: 10.51 in the plane of a and b and 4.57 along c, with a mean of 8.53. Well below the gap and above the vibrations, the mean gives a refractive index of 2.921, and the birefringence is 1.105, with the lower index for a field along c.", "Born charges in e, as means over directions: Cs +1.40, Au1 −0.25 (principal values −1.18, −1.18 and +1.60), Au2 +1.43 (principal values +0.49, +1.90 and +1.90), I1 −1.36, I2 −0.31 (principal values −0.67, −0.52 and +0.24).", "Where the gap without exact exchange is narrow or closed, as it is here, HSE06's electronic permittivity can be far off.", "The remaining notes are on the crystal's structure and ground state.", "Only estimates put some other structures of this formula higher, so one may still be lower. They rest partly on a stored DFT result in the DFT code's r²SCAN, shifted by a fit to the scale of the DFT code's r²SCAN+rVV10, and partly on a structure that a learned potential relaxed, and DFT didn't.", "In our tests on compounds of Rh, Ir, Pd, Pt or Au with oxygen or a halogen, so narrow a gap in r²SCAN+rVV10 was typically 45 to 65% narrower than HSE06's, which may itself be too wide."]}, "run_times": {"this_property": ["HSE06 single point (10 atoms, 3×3×3 k-mesh): 20 s on 16 vCPUs (AMD EPYC).", "HSE06 DFPT permittivity and Born charges with their ground state, 2 runs (10 atoms): 21 min (75 k-points) and 22 min (3×3×3 k-mesh, 6×6×6 k-mesh for the field's response in a reduced basis, 2×2×2 k-mesh for the exact exchange in that response) on 32 vCPUs (AMD EPYC).", "Together these used 23 vCPU-hours."]}}